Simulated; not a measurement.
{"formula": "CuGa2AsS2", "space_group": "I-4m2", "property": "point defect", "of": {"defect": "As vacancy"}, "method": {"name": "r²SCAN supercell at one k-point, searched from several starting structures in PBEsol, corrected for its size, and set against HSE06's band edges", "program": "VASP 6.6.1, with our DFT code for the band edges and the permittivity, and pydefect 0.10.1 for the correction", "known_error": "Seven anion vacancies' levels were 0.6 eV from measured ones on average; formation energies were 0.5 eV off for Schottky and Frenkel pairs, nearly all in halides, and a like calculation of neutral oxygen vacancies was 0.8 eV off."}, "notes": ["Charges from +3 to −3 were calculated, in a supercell of 54 atoms whose images lie 11.5 Å apart. There, at one mean-value k-point, away from Γ, VASP relaxed 18 defect structures with PBEsol, and then, with r²SCAN, the best at each charge that the defect held. A relaxation stops, often at its first step in the second functional, once it is predicted to gain under 4 meV more in the first or 8 meV in the second, and that gain is counted. One that runs out of steps may have up to 50 meV left. The size correction (after Kumagai and Oba) uses a static permittivity of 9.9 to 11.4 by axis, from our DFT code's perturbation theory with r²SCAN. That functional gives this crystal a direct gap of only 0.40 eV, so the permittivity is a rough one, from a coarse k-mesh that avoids the points of high symmetry.", "The remaining notes are on the crystal's structure and ground state.", "r²SCAN puts Cu's and Ag's filled d levels too high, so such a compound's gap is typically 0.6 to 1.1 eV too narrow, and can close."], "caution": "Some of these results are doubtful; see the notes after them.", "structure": {"cell": {"a": 3.841, "c": 16.24}, "sites": [["Cu", "2a", 0, 0, 0], ["Ga", "4e", 0, 0, 0.3393], ["As", "2c", 0, 0.5, 0.25], ["S", "4f", 0, 0.5, 0.5782]], "relaxed_in": "r²SCAN", "starting_structure": "a calculated one, made by putting other elements into a structure from the Materials Project or the Crystallography Open Database and relaxing it with the learned potential PET-OMat"}, "values": {"host_band_gap_eV": 1.16, "stable_charges": [1, -1], "transition_levels": [{"charges": "+1/-1", "above_valence_band_eV": 0.33, "below_conduction_band_eV": 0.83}], "formation_energy_with_fermi_level_at_valence_band_top_eV": {"+1": 1.58, "-1": 2.25, "-2": 3.73, "-3": 5.47}, "formation_energy_with_fermi_level_in_mid_gap_eV": 1.66, "growth_for_these_energies": {"favours_the_defect": "most", "chemical_potentials_from_elements_at_0_K_eV": {"As": -0.61}, "in_equilibrium_with": ["the phases into which the crystal would decompose, in its place", "solid GaAs from the Materials Project", "solid CuGaS₂ from the Materials Project", "solid Cu₃Ga from the Materials Project", "solid GaS from the Materials Project"]}, "opposite_growth": {"chemical_potentials_from_elements_at_0_K_eV": {"As": 0.0}, "in_equilibrium_with": ["the phases into which the crystal would decompose, in its place", "elemental As"], "adds_to_formation_energy_eV": 0.61}}, "ground_state": {"method": "r²SCAN", "program": "our DFT code", "energy_above_hull_meV_per_atom": 39, "magnetic_order": "none"}, "notes_on_the_results": {"notes": ["Aligned by the mean electrostatic potential, HSE06's valence-band top lies 0.57 eV below r²SCAN's, and its conduction-band bottom 0.19 eV above r²SCAN's, whose gap is 0.40 eV with the supercell's settings. Unless it is said below, a deep level stays put while those edges move, so its depth changes by that edge's shift.", "The level (+1/−1) takes more than one electron at once (negative U), and there the charge 0 lies 0.26 eV higher by a hydrogen-like estimate.", "At a charge of +1, its 4 nearest Ga (at first 2.41 Å away) move by up to 0.5 Å outwards and 0.4 Å inwards. At a charge of −1, its 4 nearest Ga (at first 2.41 Å away) move about 0.35 Å inwards.", "These energies put the crystal 39 meV per atom above its competing phases of other formulas, so it is taken as level with them, which narrows the chemical potentials' range or fixes them.", "The size correction reaches 1.9 eV, so the energy at a charge of −3 is less sure. The level (+1/−1) lies inside r²SCAN's own valence band, and would leave the gap if it moved with that edge to HSE06's."]}, "run_times": {"this_property": ["Our DFT code, r²SCAN single point (6 atoms, 72 k-points): 6 s on 4 vCPUs (AMD EPYC).", "Our DFT code, HSE06 single point (6 atoms, 147 k-points): 26 s on 16 vCPUs (AMD EPYC).", "Our DFT code, r²SCAN single point with band energies (6 atoms, 144 k-points, bands at 4 k-points): 7 s on 4 vCPUs (AMD EPYC).", "Our DFT code, r²SCAN DFPT permittivity and Born charges with their ground state (6 atoms, 64 k-points): 2.8 min on 4 vCPUs (AMD EPYC).", "Our DFT code, r²SCAN DFPT Γ-point phonons with their ground state (6 atoms, 64 k-points): 12 min on 4 vCPUs (AMD EPYC).", "pydefect, finite-size charge corrections, 19 runs: 2 to 3 s each on 4 vCPUs (AMD EPYC), summing to 42 s.", "Its runs, timed or not, include those on the perfect crystal, and any on an element, but not those behind its hull of competing phases."]}}